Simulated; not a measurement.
{"step": "Mo(cyclo[C(CH2)CHCHCHCHCH])(PhMe)* → Mo(PhMe)* + cyclo[C(CH2)CHCHCHCHCH]*", "abbreviations": {"PhMe": "toluene, C7H8"}, "face": "Mo(110)", "about": "Part of a network of reactions for the thermal atomic layer deposition of Mo on itself. The slab was cut from the crystal at rev-vdW-DF2's lattice (a = 3.149 Å), and is 6.7 Å thick, with its lowest 50% of atoms held. In rev-vdW-DF2's tests of this slab with Cl, CO and an adatom, a finer k-mesh than the energies' moved an energy of adsorption by up to 0.03 eV (1.5%), a wider cell (where the site was the same) by 0.02 eV (0.8%), and more held layers by 0.02 eV (0.9%), where the percentages are of those energies' mean size. ", "method": "Plane-wave PAW DFT in our DFT code. rev-vdW-DF2 made the structures and vibrations, from starts that learned potentials proposed, and r²SCAN+rVV10, optB88-vdW and RPBE are single points on those structures. optB88-vdW is close kin to rev-vdW-DF2, so their agreement shows little, and RPBE has no dispersion, so it binds large fragments too weakly. A star marks what is adsorbed. Each fragment is alone in its cell on a clean face, where a film that grows is crowded and rough. Energies are electronic, with no zero-point energy unless they say so. The slab is Mo100, with its lowest 50 atoms held, in a cell of 1.75 nm² by 25 Å, with a dipole correction. Its k-mesh is 2×2 shifted for structures and 3×3 for energies, which are extrapolated from a Gaussian smearing of 0.2 eV. Each energy had a search for lower electronic states. rev-vdW-DF2's also tested for a magnet, and the other methods have spin only where it found one. Wavenumbers are with the slab held still, so by the reduced mass the stretch of a bond to one of its atoms is too low, by up to about half where that atom is much the lighter. Reactants and products are each at their lowest found, and apart, from runs that aren't among those timed here. Atoms count as bonded within 1.22 times the sum of their covalent radii plus 0.1 Å, and hollows of different stacking aren't told apart.", "search": "The learned potential PET-MAD began 32 scans, and refined the lowest, which it also tried at 24 other places. Another learned potential climbed from 32 copies of the lowest tops. A second search began from a low pose of Mo(cyclo[C(CH2)CHCHCHCHCH])(PhMe)* that DFT had relaxed. DFT tried 3 of the lowest paths, and a lower one may exist. Moves between sites and conformers are taken to be faster than the step. One calculator jumped between all these structures, which is the likely cause of any warning on its trajectory's energy.", "known_errors": ["Against 15 barriers of small molecules on Ru, Rh, Ir and NiAl, derived from measurements (three are those of functionals that match molecular beams, one of them RPBE), the mean absolute error was 0.41 eV (46% of the mean size) in rev-vdW-DF2, 0.50 (55%) in r²SCAN+rVV10, 0.35 (39%) in optB88-vdW and 0.16 (18%) in RPBE. On average rev-vdW-DF2 put the 7 from the gas 0.56 eV (77%) too low, the 5 splittings on the surface 0.29 eV (31%) too low and the 3 recombinations 0.28 eV (22%) too high. In rev-vdW-DF2, 29 differences between them of over 0.2 eV (0.87 on average) were 58% off, and 86% had the right sign. So rev-vdW-DF2 missed our pass mark (0.2 eV and 25%, with differences under 50% off and 85% right in sign). RPBE met it. Trends between faces are barely tested. No measured case had a halogen, a precursor or a large ligand, or was on Mo or a silicide.", "In all 26 whole reactions that were checked against tabulated enthalpies (of metal halides, carbonyls and RuO₄), all four methods put the way from the gaseous precursor to the film too far uphill, by a mean 1.6 to 1.9 eV a molecule (47% to 57% of the mean size). Their spread doesn't show this error, and how it's shared among the steps is unknown.", "A random 162 steps were searched again on PET-MAD alone, about three times as hard and from another seed. In rev-vdW-DF2 its top was over 0.1 eV lower (about 14% of a typical barrier) in 24, and that much higher in 11. Only 10 of the lower ones were converged saddles that lead to the products, and those were at most 0.5 eV lower.", "As a test of the program alone, VASP made r²SCAN+rVV10 single points on the same structures for 1099 steps of smaller fragments without spin. Its barriers differed from our DFT code's by a mean 0.004 eV (0.6% of their mean size), and by at most 0.03."], "outcome": "The top is a saddle that was converged on DFT's forces, with a negative curvature along its mode. DFT relaxations from its two sides gave the structures before and after it. Those could stop at 0.05 eV/Å, so either may be a shelf and no true minimum.", "top_above_the_reactants_eV": {"rev-vdW-DF2": 0.59, "r²SCAN+rVV10": 0.66, "optB88-vdW": 0.5, "RPBE": 0.52, "range": "0.16 eV, 28% of their mean size (0.16 eV without RPBE)"}, "reaction_energy_eV": {"rev-vdW-DF2": -0.53, "r²SCAN+rVV10": -0.54, "optB88-vdW": -0.63, "RPBE": -0.74, "range": "0.21 eV, 34% of their mean size (0.10 eV without RPBE)", "signs": "agree"}, "rates": {"about": "By transition-state theory, at kT/h over the highest in free energy of the top and the two sides, with no tunnelling, diffusion or count of equivalent paths. Where two fragments meet, a constant is per site, and is to be multiplied by both coverages. The adsorbate's atoms vibrate harmonically on a rigid slab, with imaginary modes and those under 50 cm⁻¹ raised to that, which understates the entropy of what is loosely bound.", "°C": [200, 300, 400], "forward": {"rev-vdW-DF2_zero_point_change_to_the_top_eV": 0.0, "rev-vdW-DF2_prefactor_over_the_top_at_300_°C_per_s": "2.2e+13", "log10_rate_constant_per_s": {"rev-vdW-DF2": [7.1, 8.2, 9.0], "r²SCAN+rVV10": [6.3, 7.5, 8.4], "optB88-vdW": [8.0, 9.0, 9.6], "RPBE": [7.8, 8.8, 9.5], "range": [1.7, 1.5, 1.2], "range_without_RPBE": [1.7, 1.5, 1.2]}}, "backward": {"rev-vdW-DF2_zero_point_change_to_the_top_eV": -0.04, "rev-vdW-DF2_prefactor_over_the_top_at_300_°C_per_s": "6.3e+12", "log10_rate_constant_per_s": {"rev-vdW-DF2": [1.3, 3.3, 4.8], "r²SCAN+rVV10": [0.3, 2.6, 4.1], "optB88-vdW": [1.0, 3.1, 4.6], "RPBE": [-0.2, 2.1, 3.7], "range": [1.5, 1.2, 1.1], "range_without_RPBE": [1.0, 0.7, 0.7]}}}, "in_rev-vdW-DF2": {"apart": {"Mo(cyclo[C(CH2)CHCHCHCHCH])(PhMe)*": "Mo to 4 Mo; C to 3 Mo; C to 1 Mo (×6); C to 2 Mo (×6)", "Mo(PhMe)*": "Mo to 4 Mo; C to 1 Mo (×4); C to 2 Mo (×2)", "cyclo[C(CH2)CHCHCHCHCH]*": "C to 3 Mo (×2); C to 1 Mo (×3); C to 2 Mo (×2)"}, "along_the_path": {"before": {"eV_against_the_top_on_the_structures_mesh": -0.58, "parting_Mo1–C8_Å": 2.33, "bonded": "Mo to 4 Mo; C to 3 Mo; C to 1 Mo (×6); C to 2 Mo (×6)"}, "top": {"eV_against_the_top_on_the_structures_mesh": 0.0, "parting_Mo1–C8_Å": 3.11, "bonded": "Mo to 4 Mo; C to 3 Mo (×2); C to 1 Mo (×8); C to 2 Mo (×3)"}, "after": {"eV_against_the_top_on_the_structures_mesh": -0.17, "parting_Mo1–C8_Å": 3.53, "bonded": "Mo to 4 Mo; C to 2 Mo (×6); C to 1 Mo (×6); C to 3 Mo"}}, "at_the_top": {"bonds_to_the_slab_Å": {"Mo1–Mo(s)": [2.35, 2.47, 2.77, 2.79], "C2–Mo(s)": [2.36, 2.46, 2.65], "C5–Mo(s)": [2.17], "C6–Mo(s)": [2.53], "C8–Mo(s)": [2.5], "C10–Mo(s)": [2.37], "C12–Mo(s)": [2.35], "C14–Mo(s)": [2.39, 2.44], "C20–Mo(s)": [2.21], "C21–Mo(s)": [2.46, 2.55], "C23–Mo(s)": [2.21], "C25–Mo(s)": [2.48, 2.65, 2.67], "C27–Mo(s)": [2.2], "C29–Mo(s)": [2.43, 2.5]}, "own_bonds_Å": {"C2–C5": 1.49, "C5–C6": 1.43, "C6–C8": 1.46, "C8–C10": 1.45, "C10–C12": 1.42, "C5–C14": 1.45, "C12–C14": 1.47, "Mo1–C16": 2.5, "Mo1–C20": 2.56, "C16–C20": 1.53, "C20–C21": 1.49, "C21–C23": 1.45, "C23–C25": 1.45, "C25–C27": 1.46, "C20–C29": 1.49, "C27–C29": 1.45}, "bader_charge_e": -2.37, "bader_charges_e": {"Mo1": 0.17, "C2": -0.38, "C5": -0.13, "C6": -0.15, "C8": -0.18, "C10": -0.14, "C12": -0.19, "C14": -0.26, "C16": -0.07, "C20": -0.22, "C21": -0.22, "C23": -0.18, "C25": -0.23, "C27": -0.19, "C29": -0.24}, "work_function_eV": {"clean": 4.84, "with_it": 3.68}, "d_band_centre_of_the_bonded_atoms_when_clean_eV": -0.2, "largest_move_of_a_slab_atom_Å": 0.22, "wavenumbers_cm-1": "110i 74 84 99 111 137 146 156 172 205 221 233 240 266 271 290 305 345 355 372 404 467 483 497 502 518 529 531 589 611 626 646 649 685 706 710 731 743 817 828 829 845 867 890 891 896 923 952 973 976 983 990 1032 1046 1062 1065 1083 1108 1120 1213 1228 1236 1287 1307 1310 1314 1323 1337 1344 1352 1367 1371 1385 1414 1451 2709 2721 2776 2823 2852 2908 2939 2949 2962 2963 2966 2975 3054 3063 3093", "structure_Å": "Mo1 0.00 0.00 1.82; C2 -3.92 -3.00 1.91; H3 -4.85 -3.55 2.20; H4 -3.05 -3.52 2.35; C5 -4.01 -1.56 2.27; C6 -2.86 -0.72 2.37; H7 -1.94 -1.20 2.74; C8 -2.96 0.73 2.41; H9 -2.22 1.29 2.99; C10 -4.29 1.33 2.42; H11 -4.40 2.34 2.81; C12 -5.44 0.53 2.18; H13 -6.42 0.89 2.54; C14 -5.26 -0.91 1.95; H15 -6.16 -1.56 2.13; C16 1.28 -1.04 3.70; H17 0.30 -1.52 3.89; H18 1.92 -1.28 4.57; H19 1.19 0.08 3.75; C20 1.95 -1.54 2.42; C21 1.86 -3.00 2.19; H22 0.92 -3.45 2.54; C23 3.04 -3.84 2.27; H24 2.98 -4.83 2.73; C25 4.33 -3.21 2.05; H26 5.21 -3.84 2.29; C27 4.49 -1.78 2.26; H28 5.36 -1.40 2.80; C29 3.30 -0.95 2.17; H30 3.41 0.08 2.54; Mo(s) -0.95 -1.39 0.02; Mo(s) -1.94 1.12 0.16; Mo(s) 1.79 -1.39 0.22; Mo(s) 0.86 1.25 0.02; Mo(s) -5.48 -3.98 0.01; Mo(s) -2.71 -3.97 0.01; Mo(s) -3.75 -1.46 0.13; Mo(s) -4.67 1.27 0.09; Mo(s) -6.46 -1.35 -0.06; Mo(s) 2.71 -3.95 0.09; Mo(s) 5.48 -4.00 0.00; Mo(s) 4.49 -1.39 0.10"}}, "notes": ["Whatever has over nine atoms other than H is in a wider cell than the rest. Each energy is taken against its own cell's clean slab."], "doubts": ["Some of these results are doubtful; see the notes after them."], "notes_on_the_results": {"doubts": ["Mo(cyclo[C(CH2)CHCHCHCHCH])(PhMe)* has a ring that lies on the slab, and holds its Mo by only one carbon, so it's well on the way to splitting.", "Mo(PhMe)* has a ring that lies on the slab, and holds its Mo by only one carbon, so it's well on the way to splitting."]}, "run_times": ["a search for a fragment's poses with the learned potential PET-MAD (130 atoms): 1,524 s on 16 vCPUs (AMD EPYC).", "a search for a step's saddles with the learned potential PET-MAD, 2 runs (130 atoms): 1,269 to 4,586 s each on 16 vCPUs (AMD EPYC).", "rev-vdW-DF2 search for a saddle and its ends in our DFT code, with the learned potential PET-MAD choosing the steps, 3 runs (130 atoms): 1,941 to 3,143 s each on 16 vCPUs (AMD EPYC, Intel Xeon).", "rev-vdW-DF2 relaxation of a slab in our DFT code (100 atoms): 112 s on 16 vCPUs (AMD EPYC).", "rev-vdW-DF2 single point on a slab in our DFT code, with a search for lower electronic states, 3 runs (100 to 130 atoms): 64 to 610 s each on 16 vCPUs (AMD EPYC).", "r²SCAN+rVV10 single point on a slab in our DFT code, with a search for lower electronic states, 2 runs (100 to 130 atoms): 253 to 287 s each on 16 vCPUs (AMD EPYC).", "optB88-vdW single point on a slab in our DFT code, with a search for lower electronic states, 2 runs (100 to 130 atoms): 78 to 132 s each on 16 vCPUs (AMD EPYC).", "RPBE single point on a slab in our DFT code, with a search for lower electronic states, 2 runs (100 to 130 atoms): 63 to 98 s each on 16 vCPUs (AMD EPYC).", "searches for saddles and their ends with a learned potential, and not DFT (130 atoms): 14 s on one shared H100.", "rev-vdW-DF2 force constants of an adsorbate by finite differences in our DFT code, 5 runs (130 atoms): 1,199 to 3,737 s each on 16 vCPUs (AMD EPYC, Intel Xeon)."]}